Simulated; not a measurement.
{"subject": "A step of wet etching: the Si–O bond of Si((CH₂)₃NH₂)(OH)₂–OSiH₃, attacked in water by water, with 3 further water molecules", "context": "The cluster is a free molecule that stands for one site of a low-k film or a silane's monolayer, with no lattice to hold it. The etchant is met in rinses and every aqueous bath. Clusters and etchants are crossed systematically, so this needn't be a workable etch, and one step's rate isn't a film's etch rate.", "cluster_smiles": "NCCC[Si:1](O)(O)[O:2][SiH3]", "etchant_smiles": "[OH2:3]", "numbered_atoms": "1 is the centre, 2 leaves it, and 3 or an atom like it attacks. Protons on N, O, S and halogens are free to move, so the names are of the starting forms.", "total_charge": 0, "method": {"search": "A learned potential (OrbMol-v2), with a correction for the solvent that we fitted to DFT, searched at random for the complexes, intermediates and saddles, with protons passing directly or by way of the other molecules. It kept only paths on which the named etchant breaks the named bond, though a water may bind the centre too, and which leave the cluster's other bonds whole. So an attack by another of the molecules, on another bond or on a capping group may be faster. Most of that search ran on a quicker network that we taught to copy the potential, which then refined the lowest. All structures are closed shells, so no path by way of radicals, or of the solid's own electrons and holes, was searched.", "structures_and_vibrations": "B3LYP-D4 in PySCF, in a C-PCM continuum of water with SMD's radii (but at least 2 Å for metals), then converged the lowest candidates, followed each saddle downhill to both its ends by relaxations in short steps, and gave the vibrations, by differences of its forces. Its basis is def2-SVP on H to F, and def2-TZVP on heavier atoms without the main groups' f functions, with diffuse functions on N, chalcogens and halogens. Every structure, vibration and energy here is from DFT or beyond. ", "energies": "Final energies are single points by PySCF, in the def2-TZVPD basis with density fitting, in SMD's continuum of water at 25 °C, with SMD18's radii for Br and I and at least 2 Å for each metal. Elements past Kr have def2's scalar-relativistic core potentials, and there is no other relativity, no spin–orbit coupling and no counterpoise correction. The second continuum is C-PCM, with 1.2 times the van der Waals radii (1.32 Å for H, and at least 2.4 Å for metals) and no surface tensions. The values in a vacuum are on the same structures. There most ions with two or more negative charges don't bind their last electrons, which only the basis holds in. CCSD(T) is a composite estimate of its basis limit in a vacuum, with ωB97M-V's solvation energy added: Hartree–Fock in quadruple zeta, MP2's correlation extrapolated from triple and quadruple zeta (both by PySCF), and Psi4's DLPNO-CCSD(T) less its local MP2 in triple zeta, with its normal cut-offs, but for a tight one on pairs and looser ones on triples. The bases are jun-cc-pV(n+d)Z for H, B to F and Al to Cl, cc-pwCVnZ for the d block, and aug-cc-pwCVnZ less its highest diffuse shell for the heavier p block, with core potentials from Cu on. The d block's outer cores and the heavier p block's d shells are correlated, and other cores are frozen. On 14 small reactions of ours, the local approximation was 0.014 eV (0.6% of their mean size) from canonical CCSD(T) on average, and at most 0.04 eV (3%), and bound every complex a little too weakly.", "charges_and_bond_orders": "Charges, Wiberg's bond orders (both in intrinsic atomic orbitals) and frontier levels are ωB97M-V's in SMD. Atoms are numbered by their lines in that point's own structure, and angles are in degrees.", "free_energies": "A free energy adds to each method's energy the zero-point and thermal terms of a rigid rotor and harmonic oscillator, with Grimme's free-rotor entropy for soft modes, at 1 mol/L. Each state is the lowest arrangement that was found for it, with no symmetry number or entropy of conformers, so values are for one bond. Changes of conformer and of hydrogen bonds, the moves of protons away from an intermediate's centre or within the reactants' and products' complexes, and a metal's uptake of water are all taken to be fast.", "barriers_and_rates": "The barrier is the largest rise in free energy along the path, from the separate reactants, their complex, or any intermediate that is reached before that rise's top. B3LYP-D4, with estimated thermal terms, judges which minima off the path are so reached. But where such a minimum seemed deep enough to raise the barrier, and its way in lay within about 30 kJ/mol of that top, ωB97M-V at 25 °C settles it for all methods. Every method's barrier is along the path that is lowest by ωB97M-V, which needn't be its own lowest. Rates are Eyring's, with no tunnelling or recrossing. The continuum is that of pure water at 25 °C at every temperature, which is a rough stand-in for a hot or concentrated bath, and its own entropy is counted in the energy. Bringing molecules together costs a gas's entropy here, so a barrier from the separate reactants probably grows too fast with temperature, by roughly 15 kJ/mol in 100 K, and these rates give no reliable activation energy."}, "known_errors": "These calculations missed their check against measurements, in every method. On 31 measured rates of molecules in water, ωB97M-V's barriers are 13 kJ/mol (17%) off on average, which is over a hundredfold in rate. It orders 49 of 53 clearly different pairs of molecules' rates rightly, but its differences are about as far off as the measured ones are large. Against 19 etch rates of Si, Ge and their compounds, each taken as one site's barrier, it's 27 kJ/mol (30%) off, and orders only 16 of 21 clear pairs rightly, so it doesn't predict selectivities. Its 22 activation energies are 30 kJ/mol (51%) too low on average. No molecule tested an oxidation, fluoride's attack on Si, or any bond of Si or Ge but Si–O, and nothing tested HfO₂, ZrO₂, a low-k film or any III–V compound but AlN. For Si–O bonds, ωB97M-V's barriers are 13 kJ/mol (19%) too high on average for four methylsiloxanes with H₃O⁺ and OH⁻, but 30 (30%) too low against six etch rates of silica. In our own tests, three new searches in place of the one, with an earlier and less thorough way of following them up, moved 102 barriers by 4 kJ/mol (6%) on average, 13 of them by over 10, and by at most 26. Converging and vibrating the structures again in a triple-zeta basis on every atom moved 21 smaller cases' barriers by 1.2 kJ/mol (1.4%) on average, and by at most 4. The forces leave out the grid's response. Adding it, on a finer grid, moved 34 structures' free energies by 0.3 kJ/mol on average (0.4% of a typical barrier), and by at most 3.", "separate_reactants": {"about": "The zero of every level is the cluster alone at 1 mol/L, and the etchant together with its waters at 13.8 mol/L, which is pure water's 55.3 shared among such clusters, each in the continuum.", "cluster": {"centre": "Si5", "centre's_charge": 1.84, "centre's_neighbours": [{"atoms": "Si5–O8", "group": "O(Si), which leaves", "length_ang": 1.643, "bond_order": 0.7, "charge": -1.02, "hydrogen_bonds_accepted": 0}, {"atoms": "Si5–C4", "group": "CH₂(C)", "length_ang": 1.858, "bond_order": 0.76, "charge": -0.76, "angle_from_the_leaving_atom": 109}, {"atoms": "Si5–O6", "group": "OH", "length_ang": 1.652, "bond_order": 0.75, "charge": -0.91, "hydrogen_bonds_accepted": 0, "angle_from_the_leaving_atom": 103}, {"atoms": "Si5–O7", "group": "OH", "length_ang": 1.636, "bond_order": 0.78, "charge": -0.97, "hydrogen_bonds_accepted": 0, "angle_from_the_leaving_atom": 111}], "highest_filled_eV": -9.745, "lowest_empty_eV": 0.86}, "etchant_with_its_waters": {"molecules": "4 H₂O", "highest_filled_eV": -11.552}}, "mechanism": "associative: the centre takes a new group, and the bond breaks afterwards", "lowest_path_found": [{"point": "the reactants' complex", "molecules": "Si₂C₃H₁₃NO₃ + 4 H₂O", "free_energy_at_25_C_kJ_per_mol": {"ωB97M-V": 9.4, "PBE0-D3(BJ)": 2.6, "r²SCAN-D4": 0.6, "LC-ωPBE-D3(BJ)": 6.9, "ωB97M-V in C-PCM": 12.5}, "energy_without_thermal_terms_by_ωB97M-V_kJ_per_mol": -43.9, "centre": "Si5", "centre's_charge": 1.78, "centre's_neighbours": [{"atoms": "Si5–O8", "group": "O(Si), which leaves", "length_ang": 1.661, "bond_order": 0.68, "charge": -1.02, "hydrogen_bonds_accepted": 0}, {"atoms": "Si5–C4", "group": "CH₂(C)", "length_ang": 1.871, "bond_order": 0.74, "charge": -0.75, "angle_from_the_leaving_atom": 106}, {"atoms": "Si5–O6", "group": "O", "length_ang": 1.604, "bond_order": 0.9, "charge": -1.04, "hydrogen_bonds_accepted": 3, "angle_from_the_leaving_atom": 112}, {"atoms": "Si5–O7", "group": "OH", "length_ang": 1.659, "bond_order": 0.73, "charge": -0.94, "hydrogen_bonds_accepted": 0, "angle_from_the_leaving_atom": 104}]}, {"point": "saddle 1", "what": "Between the two ends of its descents, Si5–O13 forms.", "unstable_mode_per_cm": "108i", "that_mode_mostly_changes": ["Si5–O13"], "free_energy_at_25_C_kJ_per_mol": {"ωB97M-V": 64.5, "PBE0-D3(BJ)": 68.9, "r²SCAN-D4": 64.1, "LC-ωPBE-D3(BJ)": 70.5, "ωB97M-V in C-PCM": 63.3}, "energy_without_thermal_terms_by_ωB97M-V_kJ_per_mol": 2.9, "centre": "Si5", "centre's_charge": 1.77, "centre's_neighbours": [{"atoms": "Si5–O8", "group": "O(Si), which leaves", "length_ang": 1.698, "bond_order": 0.63, "charge": -1.03, "hydrogen_bonds_accepted": 0}, {"atoms": "Si5–C4", "group": "CH₂(C)", "length_ang": 1.87, "bond_order": 0.78, "charge": -0.72, "angle_from_the_leaving_atom": 101}, {"atoms": "Si5–O6", "group": "OH", "length_ang": 1.675, "bond_order": 0.71, "charge": -0.87, "hydrogen_bonds_accepted": 1, "angle_from_the_leaving_atom": 96}, {"atoms": "Si5–O7", "group": "OH", "length_ang": 1.68, "bond_order": 0.7, "charge": -0.88, "hydrogen_bonds_accepted": 1, "angle_from_the_leaving_atom": 96}, {"atoms": "Si5–O13", "group": "OH₂", "length_ang": 2.235, "bond_order": 0.24, "charge": -0.78, "hydrogen_bonds_accepted": 0, "angle_from_the_leaving_atom": 174}]}, {"point": "intermediate 1", "what": "an adduct", "molecules": "Si₂C₃H₁₅NO₄ + 3 H₂O", "free_energy_at_25_C_kJ_per_mol": {"ωB97M-V": 63.1, "PBE0-D3(BJ)": 65.2, "r²SCAN-D4": 59.3, "LC-ωPBE-D3(BJ)": 66.6, "ωB97M-V in C-PCM": 61.9}, "energy_without_thermal_terms_by_ωB97M-V_kJ_per_mol": 1.0, "centre": "Si5", "centre's_charge": 1.76, "centre's_neighbours": [{"atoms": "Si5–O8", "group": "O(Si), which leaves", "length_ang": 1.729, "bond_order": 0.59, "charge": -1.04, "hydrogen_bonds_accepted": 0}, {"atoms": "Si5–C4", "group": "CH₂(C)", "length_ang": 1.88, "bond_order": 0.77, "charge": -0.72, "angle_from_the_leaving_atom": 99}, {"atoms": "Si5–O6", "group": "OH", "length_ang": 1.688, "bond_order": 0.69, "charge": -0.87, "hydrogen_bonds_accepted": 1, "angle_from_the_leaving_atom": 93}, {"atoms": "Si5–O7", "group": "OH", "length_ang": 1.693, "bond_order": 0.68, "charge": -0.88, "hydrogen_bonds_accepted": 1, "angle_from_the_leaving_atom": 92}, {"atoms": "Si5–O13", "group": "OH₂", "length_ang": 2.018, "bond_order": 0.34, "charge": -0.76, "hydrogen_bonds_accepted": 0, "angle_from_the_leaving_atom": 174}]}, {"point": "saddle 2", "what": "Between the two ends of its descents, H33 moves from O13 to N1.", "unstable_mode_per_cm": "473i", "that_mode_mostly_changes": ["N1–H33", "O13–H33"], "free_energy_at_25_C_kJ_per_mol": {"ωB97M-V": 60.8, "PBE0-D3(BJ)": 60.3, "r²SCAN-D4": 52.6, "LC-ωPBE-D3(BJ)": 61.6, "ωB97M-V in C-PCM": 60.1}, "energy_without_thermal_terms_by_ωB97M-V_kJ_per_mol": 2.6, "note": "By ωB97M-V, with the thermal terms, it lies under a neighbouring minimum, and so is no barrier from that side.", "centre": "Si5", "centre's_charge": 1.75, "centre's_neighbours": [{"atoms": "Si5–O8", "group": "O(Si), which leaves", "length_ang": 1.749, "bond_order": 0.56, "charge": -1.04, "hydrogen_bonds_accepted": 0}, {"atoms": "Si5–C4", "group": "CH₂(C)", "length_ang": 1.887, "bond_order": 0.76, "charge": -0.72, "angle_from_the_leaving_atom": 97}, {"atoms": "Si5–O6", "group": "OH", "length_ang": 1.697, "bond_order": 0.68, "charge": -0.87, "hydrogen_bonds_accepted": 1, "angle_from_the_leaving_atom": 91}, {"atoms": "Si5–O7", "group": "OH", "length_ang": 1.701, "bond_order": 0.68, "charge": -0.89, "hydrogen_bonds_accepted": 1, "angle_from_the_leaving_atom": 91}, {"atoms": "Si5–O13", "group": "OH₂", "length_ang": 1.927, "bond_order": 0.41, "charge": -0.79, "hydrogen_bonds_accepted": 0, "angle_from_the_leaving_atom": 174}], "other_changing_bonds": [{"atoms": "N1–H33", "length_ang": 1.374, "bond_order": 0.36}, {"atoms": "O13–H33", "length_ang": 1.141, "bond_order": 0.49}]}, {"point": "intermediate 2", "what": "an adduct", "molecules": "Si₂C₃H₁₅NO₄ + 3 H₂O", "free_energy_at_25_C_kJ_per_mol": {"ωB97M-V": 52.2, "PBE0-D3(BJ)": 53.1, "r²SCAN-D4": 49.0, "LC-ωPBE-D3(BJ)": 52.8, "ωB97M-V in C-PCM": 52.7}, "energy_without_thermal_terms_by_ωB97M-V_kJ_per_mol": -14.6, "centre": "Si5", "centre's_charge": 1.76, "centre's_neighbours": [{"atoms": "Si5–O8", "group": "O(Si), which leaves", "length_ang": 1.806, "bond_order": 0.52, "charge": -1.04, "hydrogen_bonds_accepted": 0}, {"atoms": "Si5–C4", "group": "CH₂(C)", "length_ang": 1.899, "bond_order": 0.73, "charge": -0.73, "angle_from_the_leaving_atom": 96}, {"atoms": "Si5–O6", "group": "OH", "length_ang": 1.707, "bond_order": 0.66, "charge": -0.88, "hydrogen_bonds_accepted": 1, "angle_from_the_leaving_atom": 88}, {"atoms": "Si5–O7", "group": "OH", "length_ang": 1.695, "bond_order": 0.7, "charge": -0.92, "hydrogen_bonds_accepted": 0, "angle_from_the_leaving_atom": 90}, {"atoms": "Si5–O13", "group": "OH", "length_ang": 1.824, "bond_order": 0.48, "charge": -0.86, "hydrogen_bonds_accepted": 2, "angle_from_the_leaving_atom": 170}]}, {"point": "saddle 3", "what": "Between the two ends of its descents, Si5–O8 breaks.", "unstable_mode_per_cm": "172i", "that_mode_mostly_changes": ["Si5–O8"], "free_energy_at_25_C_kJ_per_mol": {"ωB97M-V": 61.5, "PBE0-D3(BJ)": 62.8, "r²SCAN-D4": 58.3, "LC-ωPBE-D3(BJ)": 64.5, "ωB97M-V in C-PCM": 63.0}, "energy_without_thermal_terms_by_ωB97M-V_kJ_per_mol": -2.9, "centre": "Si5", "centre's_charge": 1.78, "centre's_neighbours": [{"atoms": "Si5–O8", "group": "O(Si), which leaves", "length_ang": 2.286, "bond_order": 0.23, "charge": -1.06, "hydrogen_bonds_accepted": 1}, {"atoms": "Si5–C4", "group": "CH₂(C)", "length_ang": 1.872, "bond_order": 0.77, "charge": -0.73, "angle_from_the_leaving_atom": 86}, {"atoms": "Si5–O6", "group": "OH", "length_ang": 1.712, "bond_order": 0.63, "charge": -0.9, "hydrogen_bonds_accepted": 1, "angle_from_the_leaving_atom": 173}, {"atoms": "Si5–O7", "group": "OH", "length_ang": 1.676, "bond_order": 0.7, "charge": -0.88, "hydrogen_bonds_accepted": 1, "angle_from_the_leaving_atom": 78}, {"atoms": "Si5–O13", "group": "OH", "length_ang": 1.664, "bond_order": 0.74, "charge": -0.9, "hydrogen_bonds_accepted": 0, "angle_from_the_leaving_atom": 86}]}, {"point": "the products' complex", "molecules": "SiC₃H₁₂NO₃⁺ + SiH₃O⁻ + 3 H₂O", "free_energy_at_25_C_kJ_per_mol": {"ωB97M-V": 16.4, "PBE0-D3(BJ)": 9.0, "r²SCAN-D4": 4.8, "LC-ωPBE-D3(BJ)": 14.3, "ωB97M-V in C-PCM": 19.2}, "energy_without_thermal_terms_by_ωB97M-V_kJ_per_mol": -38.1, "centre": "Si5", "centre's_charge": 1.83, "centre's_neighbours": [{"atoms": "Si5–O8", "group": "O(Si), which leaves", "length_ang": 3.544, "bond_order": 0, "charge": -1.03, "hydrogen_bonds_accepted": 3}, {"atoms": "Si5–C4", "group": "CH₂(C)", "length_ang": 1.859, "bond_order": 0.77, "charge": -0.76}, {"atoms": "Si5–O6", "group": "OH", "length_ang": 1.655, "bond_order": 0.74, "charge": -0.92, "hydrogen_bonds_accepted": 0}, {"atoms": "Si5–O7", "group": "OH", "length_ang": 1.654, "bond_order": 0.75, "charge": -0.91, "hydrogen_bonds_accepted": 0}, {"atoms": "Si5–O13", "group": "OH", "length_ang": 1.633, "bond_order": 0.77, "charge": -0.93, "hydrogen_bonds_accepted": 1}]}], "barrier": {"at_25_C_kJ_per_mol": {"ωB97M-V": 64.5, "PBE0-D3(BJ)": 68.9, "r²SCAN-D4": 64.1, "LC-ωPBE-D3(BJ)": 70.5, "ωB97M-V in C-PCM": 63.3}, "range_over_the_methods_kJ_per_mol": 7.2, "that_range_as_percent_of_ωB97M-V's_barrier": 11, "by_ωB97M-V_it_runs": "from the separate reactants to saddle 1", "its_parts_by_ωB97M-V_kJ_per_mol": {"energy_in_a_vacuum": -29.3, "the_continuum": 32.2, "zero_point_energy": 12.5, "thermal_enthalpy": -2.2, "minus_T_times_entropy": 51.4}, "the_same_rise_by_the_structures'_B3LYP-D4_kJ_per_mol": 74.0}, "rates": [{"celsius": 25, "barrier_by_ωB97M-V_kJ_per_mol": 64.5, "log10_of_the_rate_per_second_in_pure_water": {"ωB97M-V": 1.5, "PBE0-D3(BJ)": 0.7, "r²SCAN-D4": 1.6, "LC-ωPBE-D3(BJ)": 0.4, "ωB97M-V in C-PCM": 1.7}}, {"celsius": 80, "barrier_by_ωB97M-V_kJ_per_mol": 74.5, "log10_of_the_rate_per_second_in_pure_water": {"ωB97M-V": 1.9, "PBE0-D3(BJ)": 1.2, "r²SCAN-D4": 1.9, "LC-ωPBE-D3(BJ)": 1.0, "ωB97M-V in C-PCM": 2.0}}, {"celsius": 160, "barrier_by_ωB97M-V_kJ_per_mol": 88.9, "log10_of_the_rate_per_second_in_pure_water": {"ωB97M-V": 2.2, "PBE0-D3(BJ)": 1.7, "r²SCAN-D4": 2.3, "LC-ωPBE-D3(BJ)": 1.5, "ωB97M-V in C-PCM": 2.4}}], "another_path": {"mechanism": "associative: the centre takes a new group, and the bond breaks afterwards", "points": ["the reactants' complex", {"point": "saddle 4", "what": "Between the two ends of its descents, Si5–O13 forms and H33 moves from O13 to N1.", "unstable_mode_per_cm": "213i", "that_mode_mostly_changes": ["N1–H33", "O13–H33"], "free_energy_at_25_C_kJ_per_mol": {"ωB97M-V": 67.9, "PBE0-D3(BJ)": 70.2, "r²SCAN-D4": 62.9, "LC-ωPBE-D3(BJ)": 69.3, "ωB97M-V in C-PCM": 73.2}, "energy_without_thermal_terms_by_ωB97M-V_kJ_per_mol": 8.1, "centre": "Si5", "centre's_charge": 1.75, "centre's_neighbours": [{"atoms": "Si5–O8", "group": "O(Si), which leaves", "length_ang": 1.744, "bond_order": 0.57, "charge": -1.01, "hydrogen_bonds_accepted": 1}, {"atoms": "Si5–C4", "group": "CH₂(C)", "length_ang": 1.88, "bond_order": 0.77, "charge": -0.71, "angle_from_the_leaving_atom": 100}, {"atoms": "Si5–O6", "group": "OH", "length_ang": 1.681, "bond_order": 0.7, "charge": -0.88, "hydrogen_bonds_accepted": 1, "angle_from_the_leaving_atom": 93}, {"atoms": "Si5–O7", "group": "OH", "length_ang": 1.686, "bond_order": 0.69, "charge": -0.88, "hydrogen_bonds_accepted": 1, "angle_from_the_leaving_atom": 93}, {"atoms": "Si5–O13", "group": "OH₂", "length_ang": 2.038, "bond_order": 0.34, "charge": -0.77, "hydrogen_bonds_accepted": 0, "angle_from_the_leaving_atom": 173}], "other_changing_bonds": [{"atoms": "N1–H33", "length_ang": 1.426, "bond_order": 0.32}, {"atoms": "O13–H33", "length_ang": 1.112, "bond_order": 0.53}]}, "intermediate 2", "saddle 3", "the products' complex"], "barrier_at_25_C_kJ_per_mol": {"ωB97M-V": 67.9, "PBE0-D3(BJ)": 70.2, "r²SCAN-D4": 62.9, "LC-ωPBE-D3(BJ)": 69.3, "ωB97M-V in C-PCM": 73.2}}, "net_reaction": {"about": "That bond's reaction with the neutral reagent, between separate molecules in the continuum with no explicit water, each at 1 mol/L but for water, which is pure. Against eight measured equilibria, ωB97M-V's net reactions are 28 kJ/mol (109%) too favourable for the four in which HF replaces a borate's OH, and 6 (47%) off on average for the rest.", "smiles": "NCCC[Si](O)(O)O[SiH3] + O >> NCCC[Si](O)(O)O + O[SiH3]", "free_energy_at_25_C_kJ_per_mol": {"ωB97M-V": 8.7, "PBE0-D3(BJ)": 9.8, "r²SCAN-D4": 8.3, "LC-ωPBE-D3(BJ)": 11.6, "CCSD(T)": 10.7, "ωB97M-V in C-PCM": 8.6}, "energy_without_thermal_terms_by_ωB97M-V_kJ_per_mol": 21.8}, "starts_in_the_search": 11109, "series": ["Si(OH)₂R–OSiH₃, in which what changes is the group R on the centre", "Si((CH₂)₃NH₂)(OH)₂–OSiH₃ with each etchant"], "structures_ang": {"the separate cluster": ["N -1.645 1.222 -0.541", "C -1.725 1.026 0.921", "C -0.429 0.479 1.525", "C -0.115 -1.003 1.228", "Si 0.409 -1.446 -0.498", "O 0.758 -3.052 -0.661", "O -0.729 -1.025 -1.596", "O 1.846 -0.723 -0.836", "Si 2.618 0.637 -1.335", "H -0.970 1.961 -0.756", "H -2.544 1.548 -0.900", "H -2.550 0.322 1.120", "H -1.980 1.973 1.430", "H 0.413 1.124 1.210", "H -0.506 0.608 2.617", "H -0.988 -1.626 1.496", "H 0.703 -1.336 1.892", "H 0.031 -3.684 -0.559", "H -1.173 -0.143 -1.300", "H 3.622 0.272 -2.364", "H 3.306 1.265 -0.182", "H 1.648 1.602 -1.910"], "the reactants' complex": ["N 0.757 1.384 1.466", "C 2.080 1.414 0.778", "C 1.963 1.273 -0.738", "C 1.640 -0.143 -1.257", "Si -0.088 -0.814 -1.000", "O -0.522 -0.805 0.544", "O -1.151 0.019 -1.965", "O -0.090 -2.344 -1.646", "Si 0.297 -3.907 -1.349", "O -2.743 1.796 -0.562", "O -0.894 3.514 0.510", "O 0.769 -2.437 2.200", "O -2.857 -0.033 1.393", "H 0.868 1.433 2.484", "H 0.221 0.496 1.224", "H 2.689 0.601 1.201", "H 2.557 2.369 1.039", "H 2.936 1.592 -1.146", "H 1.227 2.006 -1.113", "H 2.354 -0.863 -0.816", "H 1.826 -0.170 -2.345", "H -3.499 -0.747 1.264", "H -1.734 0.681 -1.528", "H 0.060 -4.689 -2.587", "H -0.542 -4.462 -0.257", "H 1.725 -4.033 -0.961", "H -3.597 2.094 -0.910", "H -2.946 1.160 0.178", "H -0.430 3.952 -0.220", "H -1.594 2.968 0.074", "H 0.265 -1.844 1.571", "H 0.254 -3.255 2.235", "H -1.971 -0.402 1.070", "H 0.168 2.194 1.169"], "saddle 1": ["N 2.732 -1.065 -1.135", "C 3.260 -1.341 0.213", "C 2.540 -0.566 1.317", "C 1.048 -0.923 1.517", "Si -0.209 0.101 0.585", "O -1.777 -0.482 0.496", "O 0.306 1.136 -0.634", "O -0.541 1.325 1.714", "Si -1.593 1.633 2.923", "O -3.683 1.211 -0.601", "O -1.715 1.669 -2.529", "O -1.212 -0.859 -3.438", "O 0.098 -1.401 -1.041", "H 2.897 -0.087 -1.383", "H 3.235 -1.623 -1.828", "H 3.145 -2.423 0.399", "H 4.342 -1.119 0.272", "H 2.668 0.518 1.143", "H 3.086 -0.780 2.250", "H 0.894 -1.996 1.318", "H 0.792 -0.773 2.579", "H -1.875 -1.286 -0.036", "H 0.415 2.041 -0.302", "H -1.061 2.756 3.735", "H -2.927 2.022 2.396", "H -1.769 0.449 3.807", "H -3.841 1.943 0.015", "H -3.060 0.615 -0.125", "H -0.952 1.554 -1.921", "H -0.331 -1.201 -1.906", "H -2.027 -1.381 -3.484", "H -2.490 1.604 -1.925", "H 1.110 -1.331 -1.189", "H -1.504 0.058 -3.201"], "intermediate 1": ["N 2.804 -0.887 -1.081", "C 3.283 -1.251 0.267", "C 2.513 -0.552 1.388", "C 1.021 -0.945 1.524", "Si -0.225 0.022 0.501", "O -1.790 -0.591 0.341", "O 0.307 1.242 -0.546", "O -0.709 1.169 1.701", "Si -1.824 1.253 2.884", "O -3.673 1.124 -0.729", "O -1.633 1.817 -2.502", "O -0.991 -0.664 -3.429", "O 0.227 -1.199 -1.041", "H 2.987 0.103 -1.265", "H 3.318 -1.411 -1.791", "H 3.168 -2.342 0.374", "H 4.359 -1.026 0.377", "H 2.624 0.542 1.278", "H 3.035 -0.809 2.325", "H 0.912 -2.024 1.323", "H 0.722 -0.800 2.573", "H -1.867 -1.364 -0.237", "H 0.295 2.102 -0.097", "H -1.434 2.328 3.833", "H -3.175 1.578 2.353", "H -1.927 -0.023 3.644", "H -3.909 1.794 -0.069", "H -3.053 0.517 -0.261", "H -0.892 1.705 -1.865", "H -0.198 -0.998 -1.915", "H -1.782 -1.212 -3.542", "H -2.431 1.681 -1.941", "H 1.266 -1.118 -1.169", "H -1.330 0.240 -3.202"], "saddle 2": ["N 2.663 -1.314 -0.842", "C 3.091 -1.534 0.557", "C 2.414 -0.582 1.543", "C 0.886 -0.759 1.706", "Si -0.230 0.106 0.454", "O -1.857 -0.363 0.345", "O 0.452 1.145 -0.707", "O -0.659 1.477 1.453", "Si -1.764 1.795 2.600", "O -3.491 1.367 -1.042", "O -1.350 1.583 -2.820", "O -0.959 -1.075 -3.319", "O 0.156 -1.301 -0.803", "H 2.981 -0.400 -1.176", "H 3.084 -2.012 -1.460", "H 2.837 -2.574 0.816", "H 4.186 -1.431 0.638", "H 2.663 0.460 1.270", "H 2.901 -0.757 2.516", "H 0.652 -1.838 1.719", "H 0.602 -0.376 2.698", "H -1.996 -1.203 -0.116", "H 0.479 2.053 -0.371", "H -1.309 2.965 3.398", "H -3.094 2.132 2.022", "H -1.955 0.649 3.533", "H -3.668 2.142 -0.488", "H -2.957 0.765 -0.469", "H -0.641 1.498 -2.143", "H -0.234 -1.215 -1.709", "H -1.805 -1.547 -3.361", "H -2.171 1.610 -2.276", "H 1.291 -1.350 -0.912", "H -1.200 -0.116 -3.253"], "intermediate 2": ["N 1.978 -0.655 -0.823", "C 2.492 -0.772 0.571", "C 1.542 -0.184 1.609", "C 0.198 -0.933 1.783", "Si -1.248 -0.390 0.680", "O -1.060 0.974 -0.330", "O -2.631 -1.370 0.687", "O -2.015 0.690 1.907", "Si -1.723 1.324 3.367", "O 1.125 1.906 -1.713", "O -1.388 -0.779 -3.262", "O 0.543 0.890 -4.233", "O -0.659 -1.340 -0.761", "H 1.883 0.340 -1.127", "H 2.595 -1.130 -1.490", "H 2.658 -1.842 0.764", "H 3.465 -0.262 0.602", "H 1.382 0.886 1.392", "H 2.100 -0.212 2.559", "H 0.374 -2.013 1.632", "H -0.110 -0.842 2.837", "H -1.382 1.763 0.129", "H -3.244 -1.096 1.384", "H -1.809 0.310 4.457", "H -0.372 1.949 3.460", "H -2.729 2.381 3.662", "H 0.953 1.646 -2.648", "H 0.307 1.628 -1.235", "H -2.249 -0.337 -3.227", "H -1.155 -0.969 -2.307", "H -0.190 0.294 -3.927", "H 0.127 1.500 -4.860", "H 1.007 -1.063 -0.905", "H -0.770 -2.293 -0.633"], "saddle 3": ["N 1.801 -0.168 -1.140", "C 2.283 -0.359 0.255", "C 1.239 0.019 1.299", "C 0.027 -0.934 1.414", "Si -1.494 -0.618 0.369", "O -2.343 0.349 1.499", "O -1.532 0.507 -0.874", "O -0.388 -1.702 -1.312", "Si -0.153 -3.261 -1.649", "O -1.065 2.589 2.434", "O -0.860 3.116 -0.318", "O 1.599 2.667 -1.393", "O -2.604 -1.853 0.269", "H 0.925 -0.754 -1.312", "H 1.613 0.842 -1.325", "H 2.572 -1.416 0.359", "H 3.185 0.257 0.377", "H 0.917 1.060 1.132", "H 1.775 0.024 2.261", "H 0.363 -1.973 1.267", "H -0.346 -0.881 2.450", "H -3.195 0.688 1.187", "H -1.170 0.120 -1.688", "H 1.014 -3.855 -0.926", "H -1.348 -4.080 -1.262", "H 0.078 -3.509 -3.104", "H -1.714 3.123 2.916", "H -1.549 1.764 2.179", "H -0.873 3.092 0.665", "H -1.172 2.214 -0.567", "H 1.580 3.043 -2.286", "H 0.725 2.911 -0.991", "H 2.513 -0.468 -1.815", "H -2.404 -2.555 -0.367"], "the products' complex": ["N -0.556 0.499 -1.704", "C -1.718 0.096 -0.864", "C -2.187 1.201 0.077", "C -1.171 1.695 1.122", "Si -0.506 0.436 2.317", "O -1.663 -0.598 2.892", "O 0.142 1.318 3.557", "O 1.791 0.330 -0.379", "Si 2.910 1.493 -0.314", "O 0.185 -3.093 0.667", "O 0.178 -1.642 -3.457", "O 1.876 -2.144 -1.400", "O 0.588 -0.576 1.649", "H 0.355 0.552 -1.154", "H -0.720 1.403 -2.162", "H -1.415 -0.811 -0.322", "H -2.533 -0.181 -1.546", "H -3.085 0.816 0.587", "H -2.527 2.053 -0.536", "H -1.644 2.492 1.721", "H -0.308 2.179 0.630", "H -2.368 -0.230 3.444", "H 0.632 0.849 4.249", "H 4.266 1.009 -0.716", "H 3.051 2.063 1.061", "H 2.584 2.638 -1.218", "H -0.723 -3.151 0.336", "H 0.244 -2.200 1.088", "H -0.485 -2.348 -3.497", "H 0.814 -1.923 -2.745", "H 1.316 -2.599 -0.732", "H 1.932 -1.211 -1.050", "H -0.386 -0.212 -2.448", "H 1.128 -0.203 0.847"], "saddle 4": ["N 2.946 -0.630 -1.147", "C 3.332 -1.039 0.220", "C 2.325 -0.597 1.281", "C 0.921 -1.237 1.163", "Si -0.329 -0.355 0.070", "O -1.727 -1.181 -0.363", "O 0.127 1.016 -0.799", "O -1.164 0.589 1.275", "Si -1.526 0.423 2.864", "O -3.551 0.526 -1.696", "O -1.260 1.182 -3.264", "O -2.877 2.515 0.162", "O 0.538 -1.320 -1.502", "H 2.980 0.389 -1.237", "H 3.610 -1.002 -1.830", "H 3.408 -2.138 0.223", "H 4.329 -0.640 0.473", "H 2.259 0.506 1.286", "H 2.763 -0.873 2.254", "H 1.024 -2.283 0.828", "H 0.487 -1.302 2.174", "H -1.580 -1.886 -1.010", "H -0.101 1.840 -0.344", "H -2.592 1.399 3.200", "H -2.014 -0.947 3.173", "H -0.342 0.698 3.719", "H -3.450 1.310 -1.110", "H -3.017 -0.155 -1.233", "H -0.668 1.185 -2.483", "H 0.230 -0.995 -2.364", "H -2.325 3.199 -0.245", "H -2.131 0.964 -2.866", "H 1.614 -1.048 -1.439", "H -2.238 1.886 0.569"]}, "run_times": ["search by a learned potential (OrbMol-v2) plus a model of solvation (34 atoms): 962 s on 32 vCPUs (AMD EPYC).", "convergence of saddles, with the descents to their ends, by B3LYP-D4 in C-PCM water, in PySCF, 4 runs (34 atoms): 760 to 1,955 s each on 16 vCPUs (AMD EPYC, Intel Xeon).", "relaxation of the lowest candidates by B3LYP-D4 in C-PCM water, in PySCF, 4 runs (34 atoms): 360 to 584 s each on 16 vCPUs (AMD EPYC).", "vibrations by B3LYP-D4 in C-PCM water, in PySCF, 8 runs (34 atoms): 757 to 1,101 s each on 32 vCPUs (AMD EPYC, Intel Xeon).", "def2-TZVPD single points in PySCF, in four functionals in SMD water, and in ωB97M-V also in C-PCM and a vacuum, 9 runs (34 atoms): 692 to 872 s each on 8 vCPUs (AMD EPYC, Intel Xeon).", "search by a learned potential (OrbMol-v2) plus a model of solvation, 3 runs (12 to 22 atoms): 266 to 347 s each on 16 vCPUs (AMD EPYC, Intel Xeon).", "relaxation of the lowest candidates by B3LYP-D4 in C-PCM water, in PySCF (22 atoms): 221 s on 8 vCPUs (AMD EPYC).", "vibrations by B3LYP-D4 in C-PCM water, in PySCF, 2 runs (19 to 22 atoms): 216 to 344 s each on 16 vCPUs (AMD EPYC).", "relaxation of the lowest candidates by B3LYP-D4 in C-PCM water, in PySCF, 4 runs (3 to 19 atoms): 17 to 280 s each on 4 vCPUs (AMD EPYC).", "vibrations by B3LYP-D4 in C-PCM water, in PySCF, 3 runs (3 to 12 atoms): 7 to 235 s each on 4 vCPUs (AMD EPYC, Intel Xeon).", "search by a learned potential (OrbMol-v2) plus a model of solvation, 2 runs (3 to 6 atoms): 10 to 18 s each on 4 vCPUs (AMD EPYC).", "def2-TZVPD single points in PySCF, in four functionals in SMD water, and in ωB97M-V also in C-PCM and a vacuum, 5 runs (3 to 22 atoms): 18 to 472 s each on 4 vCPUs (AMD EPYC, Intel Xeon)."]}